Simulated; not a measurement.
{"formula": "Y6UO12", "space_group": "R-3", "property": "refractive index and optical absorption", "method": {"name": "r²SCAN by independent particles, moved to HSE06's gap, without excitons, local fields, phonons or spin–orbit coupling", "program": "dft", "known_error": "In our tests on 54 crystals with direct gaps over 1.2 eV, it missed the refractive index measured below the gap by 3% on average, while Abbe numbers were about a quarter too high, and absorption near the edge was often only half the measured."}, "notes": ["The onsets share the error of HSE06's gap. In our three tests on gaps that end in an empty f level, HSE06 without spin–orbit coupling lay 0 to 1.1 eV above the measured optical gap.", "Coordinates of k are in the reciprocal axes of the conventional cell.", "The remaining notes are on the crystal's structure and ground state.", "Where empty 5f levels set the gap, that in r²SCAN can be far narrower than a hybrid functional's, and we haven't tested it against measurement.", "With spin–orbit coupling a gap in r²SCAN is usually too narrow, so it needn't be nearer the real one than the gap without."], "caution": "Some of these results are doubtful; see the notes after them.", "values": {"refractive_index_at_long_wavelengths": 1.95, "electronic_permittivity": 3.82, "refractive_index_at_589_nm": 1.99, "refractive_index_at_589_nm_by_polarisation": {"across c": 2.01, "along c": 1.96}, "birefringence_at_long_wavelengths": 0.049, "birefringence_at_589_nm": 0.052, "abbe_number": 38, "onset_of_direct_absorption_at_1_per_μm_eV": 4.56, "onset_above_band_gap_eV": 0.8, "onset_of_direct_absorption_at_10_per_μm_eV": 5.04, "direct_absorption_at_589_nm_per_μm": 0, "efficiency_of_an_ideal_solar_cell_0.5_μm_thick_by_direct_absorption_percent": 0.1}, "structure": {"cell": {"a": 9.945, "c": 9.373}, "sites": [["Y", "18f", 0.0376, 0.2511, 0.6417], ["U", "3a", 0, 0, 0], ["O", "18f", 0.03, 0.2205, 0.3978], ["O", "18f", 0.0358, 0.1958, 0.887]], "relaxed_in": "r²SCAN", "starting_structure": "a calculated one from the Materials Project"}, "ground_state": {"method": "r²SCAN", "program": "dft", "energy_above_hull_meV_per_atom": 0, "magnetic_order": "none"}, "notes_on_the_results": {"notes": ["Every transition is moved up by 1.60 eV, which makes the least direct gap 3.80 eV, as in HSE06. The band gap in HSE06 is 3.76 eV, and without phonons nothing is absorbed between the two.", "The transition across r²SCAN's least direct gap, at a point near k = (0.54, 0.28, 0.07), is forbidden or nearly so: its Kane energy 2|p|²/m is under 0.01 eV. No transition at that point up to 3.0 eV higher has a mean Kane energy of 1 eV.", "Direct absorption that is under 1 per μm, but can still matter in a thick piece, begins at the least direct gap of 3.80 eV.", "Some polarisation reaches 1 per μm at 3.88 eV, but from 3.95 to 4.25 eV none does, and only at 4.56 eV do they all. By axis, it is first reached at 4.56 eV across c and 3.88 eV along c. In between, the strongest absorption falls back to 0.13 per μm, at 4.04 eV.", "Up to 11 eV, the mean ε₂, smoothed, has a peak of 1.5 at 5.6 eV.", "With an empty 5f shell, the real absorption can begin far under HSE06's gap. UO₃'s begins about 1 eV under it (Wei et al., Chem. Sci. 16, 6744, 2025), and uranyl salts absorb from 2.5 eV (Skrodzki et al., Sci. Rep. 8, 11629, 2018), though our HSE06 gives UO₂F₂ a gap of 5.0 eV. If p, d or f levels of uranium form a band edge, spin–orbit coupling mixes them, which can brighten a weak or forbidden transition, though not one that parity forbids, and can shrink the spread between polarisations. r²SCAN misplaces the f levels of uranium, so the transitions from or to them are unreliable.", "Spin–orbit coupling, which is left out, narrows the least direct gap by 0.13 eV, and may move the onsets by as much.", "A weaker band lies below the main absorption, and the onset at 1 per μm may be either's."]}, "run_times": {"this_property": ["HSE06 single point with band energies (19 atoms, 54 k-points, bands at 3 k-points): 92 s on 16 vCPUs (Intel Xeon).", "r²SCAN single point with independent-particle optics, 2 runs (19 atoms, 81 k-points): 18 s (1 k-point for the optics, 70 empty bands) and 15 min (100 empty bands) on 4 vCPUs (AMD EPYC).", "Together these used 86 vCPU-minutes."]}}